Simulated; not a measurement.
{"formula": "YbPt3Ga2", "space_group": "P6/mmm", "property": "Bader charges", "method": {"name": "r²SCAN, with Bader's analysis of the density", "program": "our DFT code", "known_error": "In our tests on over 100 crystals, our DFT code's and VASP's mean charges of an element differed by 0.01 e in the median, and by about 0.3 e at most, in perchlorates, where our DFT code's match a calculation with all the electrons."}, "notes": ["A Bader charge is not an oxidation state: in a salt it's usually smaller, and in an alloy it also counts how the atoms share the space.", "Our own script averages the atoms' charges, and gives any maximum of the density on a bond between two like atoms of a non-metal or metalloid to those atoms.", "Electrons between the atoms, as in an electride, count as an atom's unless the density has a maximum there.", "The values leave out spin–orbit coupling.", "The remaining notes are on the crystal's structure and ground state.", "r²SCAN binds trivalent Yb too weakly, by about 0.6 eV for each Yb atom beyond its usual error, and divalent YbCl₂ by 0.4, in our tests against measurement. It also puts Yb's filled 4f levels too high, which narrows the gap of a compound of divalent Yb or closes it."], "caution": "The crystal's structure or ground state is in some doubt; see the notes after the results.", "values": {"mean_charges_e": {"Yb": 1.54, "Pt": -0.91, "Ga": 0.59}, "mean_basin_volumes_Å3": {"Yb": 16.6, "Pt": 21.6, "Ga": 12.3}}, "structure": {"cell": {"a": 5.553, "c": 3.966}, "sites": [["Yb", "1a", 0, 0, 0], ["Pt", "3g", 0.5, 0, 0.5], ["Ga", "2c", "1/3", "2/3", 0]], "relaxed_in": "r²SCAN", "starting_structure": "a calculated one from the Open Quantum Materials Database"}, "ground_state": {"method": "r²SCAN", "program": "our DFT code", "energy_above_hull_meV_per_atom": 3, "magnetic_order": "none"}, "notes_on_the_results": {"notes": ["The remaining notes are on the crystal's structure and ground state.", "Spin–orbit coupling takes the ground state's density of states at the Fermi level from 0.46 to 0.97 per eV per atom. So large a change may come from a sharp peak, and is then unreliable."]}, "run_times": {"this_property": ["Our DFT code, r²SCAN single point with Bader charges (6 atoms, 1,053 k-points): 48 s on 4 vCPUs (Intel Xeon)."]}}